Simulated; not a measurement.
{"formula": "PrAgSn", "space_group": "P6_3mc", "property": "electric field gradients and quadrupole couplings", "method": {"name": "r²SCAN", "program": "our DFT code", "known_error": "In our tests on 74 crystals, 83 quadrupole couplings of various elements lay typically 10% from the measured ones, and within 25% four times in five, though small ones can be far off."}, "notes": ["The gradients are for atoms at rest. Vzz is the tensor's principal value of largest size.", "Spin–orbit coupling is left out, which can move the gradients at and beside Sn. In our tests it moved some heavy elements' by next to nothing, and Bi's in Bi₂Se₃ by over half.", "In our tests on five metals of lanthanides with 4f in the core, each relaxed in both codes, our DFT code's and VASP's gradients at atoms other than the lanthanide and Pt differed by up to a quarter, and small ones and their asymmetries by more.", "The remaining notes are on the crystal's structure and ground state.", "Pr is calculated as trivalent, with its 4f electrons held in the core, so their moment and levels are left out. Its PAW file is pslibrary's, regenerated with an added f projector that was set by agreement with VASP.", "The ground state's values with spin–orbit coupling are our DFT code's without it, plus the changes that VASP finds in r²SCAN, since our DFT code can't add it with our PAW files that hold 4f electrons in the core."], "caution": "Some of these results are doubtful; see the notes after them.", "structure": {"cell": {"a": 4.798, "c": 7.776}, "sites": [["Pr", "2a", 0, 0, 0], ["Ag", "2b", "1/3", "2/3", 0.199], ["Sn", "2b", "1/3", "2/3", 0.7795]], "relaxed_in": "r²SCAN", "starting_structure": "a calculated one from the Materials Project"}, "values": {"sites": {"Pr": {"Vzz_1e21_V_per_m2": null}, "Ag": {"Vzz_1e21_V_per_m2": 4.78, "asymmetry": 0.0, "Vzz_axis": "along c"}, "Sn": {"Vzz_1e21_V_per_m2": 5.54, "asymmetry": 0.0}}}, "ground_state": {"method": "r²SCAN", "program": "our DFT code", "energy_above_hull_meV_per_atom": 0, "magnetic_order_without_4f_moments": "none"}, "notes_on_the_results": {"notes": ["In 10²¹ V/m², Vzz comes out as −2.14 (asymmetry 0.00) at Pr. That isn't given as a value, since the 4f electrons are frozen as a round shell, which leaves out their own gradient.", "By Löwdin's projections, Ag's d orbitals hold 9.76 electrons, and dxy + dx²−y² − (dxz + dyz)/2 − dz² is −0.05, with z along the axis of Vzz. These counts move charge from anions to cations, so they compare only between sites with like neighbours, and to about 0.03 electron. A positive imbalance makes Vzz more positive, but uneven p orbitals, which aren't counted, often outweigh it.", "At Sn, a coarser mesh of k-points may change the gradient by up to a quarter, or by 0.04 × 10²¹ V/m² where it is small.", "The remaining notes are on the crystal's structure and ground state.", "Learned potentials relaxed some other structures of this formula and put them higher, and DFT didn't calculate them, so one may still be lower."]}, "run_times": {"this_property": ["Our DFT code, r²SCAN single point with electric field gradients (6 atoms, 3,179 k-points): 13 s on 16 vCPUs (AMD EPYC).", "Our DFT code, r²SCAN single point with electric field gradients (6 atoms, 1,352 k-points): 23 s on 4 vCPUs (AMD EPYC).", "Our DFT code, r²SCAN single point (6 atoms, 847 k-points): 24 s on 4 vCPUs (AMD EPYC).", "Together these used 6.6 vCPU-minutes."]}}